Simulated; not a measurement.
{"formula": "Pd5Se", "space_group": "Cmmm", "property": "optical response and colour of a metal", "method": {"name": "r²SCAN", "program": "dft", "known_error": "In our tests on 21 metals, its reflectance near 633 nm missed the measured one by 4 percentage points in the median, but by 19 to 28 in copper, TiN and AuAl₂, and in an earlier test by 38 in VN."}, "notes": ["The spectrum is that of independent particles, without local fields or spin–orbit coupling. The free electrons' damping isn't calculated, but taken as 0.1 eV. The transitions between bands are smeared by 0.1 eV, and their lifetimes, which would smooth peaks and dips, are left out.", "A reflectance is a flat surface's at normal incidence, and the colour is that of its mirror reflection in daylight. They and ε are means over polarisations. The film is free-standing and has that mean ε, and the sunlight is AM1.5G. The sphere is far smaller than the wavelength, and a value for a range is a mean over photon energy.", "The lowest plasmon is taken as the first energy at which ε₁ rises through zero with an ε₂ under 2, or under 5 if that zero is sharp."], "caution": "The crystal's structure or ground state is in some doubt; see the notes after the results.", "values": {"unscreened_plasma_energy_of_free_electrons_eV": 4.38, "least_unscreened_plasma_energy_over_polarisations_eV": 3.95, "polarisation_of_plasmon_and_onset": "along c", "lowest_plasmon_eV": null, "interband_onset_eV": null, "reflectance_percent": {"450 nm": 57, "550 nm": 63, "633 nm": 67, "650 nm": 67}, "permittivity_at_633_nm": {"ε1": -11, "ε2": 22}, "interband_ε2": {"0.5 eV": 80, "0.75 eV": 63, "1 eV": 51, "1.25 eV": 42, "1.5 eV": 34, "2 eV": 21, "3 eV": 11, "5 eV": 5.3}, "plasmonic_quality_−ε1/ε2_at_633_nm": 0.52, "colour_CIELAB": {"L*": 84, "a*": -1, "b*": 6, "C*": 6}, "sunlight_absorbed_by_an_opaque_piece_percent": 33, "daylight_through_a_10_nm_film_percent": 22, "width_of_hyperbolic_range_eV": 0.0, "absorption_of_a_small_sphere_in_water_um2_per_um3": {"400 to 700 nm": 18, "700 to 1350 nm": 3.7}, "mean_interband_ε2_from_800_to_2500_nm": 52}, "structure": {"cell": {"a": 4.541, "b": 8.9, "c": 4.556}, "sites": [["Pd", "2a", 0, 0, 0], ["Pd", "4i", 0, 0.3389, 0], ["Pd", "4j", 0, 0.1585, 0.5], ["Se", "2c", 0.5, 0, 0.5]], "relaxed_in": "r²SCAN", "starting_structure": "a calculated one from the Alexandria database"}, "ground_state": {"method": "r²SCAN", "program": "dft", "energy_above_hull_meV_per_atom": 98, "magnetic_order": "none"}, "notes_on_the_results": {"notes": ["The free electrons' plasma energy is 4.38 eV (4.4 along a, 3.9 along b and 4.8 along c). The plasmon is given for light polarised along c, where the crystal conducts best. That polarisation's ε₁ first rises through zero at 8.26 eV, but with an ε₂ of 2.7 that is too damped to count as a plasmon. With such a loss a zero counts only if its width is under a fifth of its energy, and this one's width is 2.14 eV. That polarisation has no plasmon up to 24 eV.", "For light polarised along c, the ε₂ of the transitions between bands is already over 1 at 0.3 eV, the lowest energy that is looked at, so no onset is given.", "At 633 nm, depending on the polarisation, it reflects 70% along a, 61% along b and 69% along c, a contrast of 10 points by the unrounded values.", "The absorption of a small sphere of it in water has no strong, clear peak between 0.5 and 5 eV, but rises to 90 μm² per μm³ by 5 eV. The sphere's plasmon needs ε₁ near −3.5 and a small ε₂.", "From 5.53 eV to 6.01 eV, ε₁ is negative for one polarisation and positive for another, and that is the widest of several such stretches. But to count as hyperbolic it has to be larger in size than ε₂ in both, and no such range is 0.05 eV wide. Within that stretch it comes nearest at 5.84 eV, where ε is −0.33 + 5.4i along a, 0.44 + 5.2i along b and −1.2 + 5.5i along c.", "The remaining notes are on the crystal's structure and ground state.", "Another structure of this formula, one from Alexandria in space group Cm, lies 50 meV per atom below the crystal."]}, "run_times": {"this_property": ["r²SCAN single point with independent-particle optics (6 atoms, 640 k-points, 320-point k-mesh for the optics, 109 bands, k·p interpolation between the k-points): 84 s on 4 vCPUs (AMD EPYC)."]}}